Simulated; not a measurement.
{"formula": "CaTiO3", "space_group": "Pnma", "property": "point defect", "of": {"defect": "interstitial O"}, "method": {"name": "HSE06 supercell at one k-point, with the atoms held where r²SCAN left them after a search in PBEsol, and corrected for its size", "program": "VASP 6.6.1, with our DFT code for the band gap and the permittivities, and pydefect 0.10.1 for the correction", "known_error": "This sort of defect wasn't checked systematically, but donors' levels deeper than 0.1 eV were 0.3 eV from measured ones on average, and anion vacancies' 0.5 eV."}, "notes": ["Charges from +2 to −2 were calculated, in a supercell of 80 atoms whose images lie 10.7 Å apart. There, at one mean-value k-point, away from Γ, VASP relaxed 16 defect structures with PBEsol, and then, with r²SCAN, the best at each charge that the defect held. A relaxation stops, often at its first step in the second functional, once it is predicted to gain under 4 meV more in the first or 8 meV in the second, and that gain is counted. One that runs out of steps may have up to 50 meV left. The size correction (after Kumagai and Oba) uses a static permittivity taken as over 200. In our DFT code's perturbation theory with r²SCAN a polar vibration is imaginary, at 34i cm⁻¹, so the crystal has no static permittivity of its own, and that vibration is taken as real and very soft.", "VASP then ran HSE06 on six of the defect's structures and on the perfect cell, with the atoms held. Those are the states that were stable in r²SCAN or might become so, and the hybrid hasn't tested any other charge. The valence-band top is the perfect cell's highest level, moved by r²SCAN's step from its k-point to the true top, and the gap of 3.9 eV is HSE06's by our DFT code.", "Only its likeliest places were calculated, so a lower one may have been missed. Only the nearest neighbours are listed, so longer bonds may be left out.", "In such a compound of Ti, HSE06's gap may be too wide as well as too narrow, and the levels' depths err with it.", "The remaining notes are on the crystal's structure and ground state.", "The gap in r²SCAN is typically 20 to 30% too narrow, by our tests."], "caution": "Some of these results are doubtful; see the notes after them.", "structure": {"cell": {"a": 5.451, "b": 7.624, "c": 5.362}, "sites": [["Ca", "4c", 0.042, 0.25, 0.4913], ["Ti", "4a", 0, 0, 0], ["O", "4c", 0.481, 0.25, 0.5768], ["O", "8d", 0.21, 0.5403, 0.7094]], "relaxed_in": "r²SCAN", "starting_structure": "a measured one from the Crystallography Open Database"}, "values": {"host_band_gap_eV": 3.92, "stable_charges": [2, 0, -2], "transition_levels": [{"charges": "+2/0", "above_valence_band_eV": 1.07, "below_conduction_band_eV": 2.85}, {"charges": "0/-2", "above_valence_band_eV": 2.76, "below_conduction_band_eV": 1.16}]}, "ground_state": {"method": "r²SCAN", "program": "our DFT code", "energy_above_hull_meV_per_atom": 0, "magnetic_order": "none"}, "notes_on_the_results": {"notes": ["By its imaginary polar vibration the perfect crystal would distort at 0 K, and these numbers are for the undistorted form.", "As the Fermi level rises through the gap, the defect's charge goes from +2 to 0, then −2. (+2/0) lies 1.07 eV above the valence-band top and 2.85 eV below the conduction-band bottom. It takes more than one electron at once (negative U), and there the charge +1 lies 0.19 eV higher. (0/−2) lies 2.76 eV above the valence-band top and 1.16 eV below the conduction-band bottom. It takes more than one electron at once (negative U), and there the charge −1 lies 0.60 eV higher.", "Counting from the valence-band top, the study from r²SCAN's energies, in the same gap, has (+2/+1) at 0.90 eV; (+1/0) at 1.01 eV; (0/−2) at 2.62 eV.", "At a charge of −2, it has 2 Ti at 1.94 Å, 3 O at 2.18 to 2.26 Å and 2 Ca at 2.20 to 2.27 Å, and one O atom has moved 0.8 Å away from it. At a charge of 0, it has 1 O at 1.44 Å. At a charge of +2, it has 2 O at 1.50 Å.", "At a charge of +2, HSE06 leaves a force of 1.5 eV/Å, net of any in the perfect cell, on an atom, so that state might gain up to some tenths of an eV by relaxing."]}, "run_times": {"this_property": ["Our DFT code, r²SCAN single point (20 atoms, 36 k-points): 8 s on 4 vCPUs (AMD EPYC).", "Our DFT code, HSE06 single point with band energies (20 atoms, 54 k-points, bands at 3 k-points): 67 s on 16 vCPUs (AMD EPYC).", "Our DFT code, r²SCAN single point with band energies (20 atoms, 96 k-points, bands at 4 k-points): 17 s on 4 vCPUs (AMD EPYC).", "Our DFT code, r²SCAN DFPT Γ-point phonons, permittivity and Born charges with their ground state (20 atoms, 72 k-points, further k-points of its own for the field's response): 75 s on 16 vCPUs (AMD EPYC).", "Our DFT code, r²SCAN DFPT Γ-point phonons with their ground state (20 atoms, 280 k-points): 2.1 min on 16 vCPUs (AMD EPYC).", "pydefect, finite-size charge corrections, 29 runs: 1 to 4 s each on 4 vCPUs, summing to 62 s.", "Its runs, timed or not, include those on the perfect crystal, and the semilocal search for the defect's structures."]}}